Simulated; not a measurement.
{"formula": "RuSe2", "space_group": "Pa-3", "property": "point defect", "of": {"defect": "O on Se's site"}, "method": {"name": "HSE06 supercell at one k-point, with the atoms held where r²SCAN left them after a search in PBEsol, and corrected for its size", "program": "VASP 6.6.1, with our DFT code for the band gap and the permittivities, and pydefect 0.10.1 for the correction"}, "notes": ["An electron that might trap itself beside it wasn't sought. Only the nearest neighbours are listed, so longer bonds may be left out."], "caution": "Some of these results are doubtful; see the notes after them.", "structure": {"cell": {"a": 5.971}, "sites": [["Ru", "4a", 0, 0, 0], ["Se", "8c", 0.3803, 0.3803, 0.3803]], "relaxed_in": "r²SCAN", "starting_structure": "a measured one from the Crystallography Open Database"}, "values": {"host_band_gap_eV": 1.26, "stable_charges": [3, 0], "further_charges_may_be_stable": true, "transition_levels": [{"charges": "+3/0", "above_valence_band_eV": 0.07, "below_conduction_band_eV": 1.19}]}, "ground_state": {"method": "r²SCAN", "program": "our DFT code", "energy_above_hull_meV_per_atom": 0, "magnetic_order": "none"}, "notes_on_the_results": {"notes": ["Charges from +4 to −2 were calculated, in a supercell of 48 atoms whose images lie 10.3 Å apart. There, at one mean-value k-point, away from Γ, VASP relaxed 24 defect structures with PBEsol, and then, with r²SCAN, the best at each charge that the defect held. A relaxation stops, often at its first step in the second functional, once it is predicted to gain under 4 meV more in the first or 8 meV in the second, and that gain is counted. One that runs out of steps may have up to 50 meV left. The size correction (after Kumagai and Oba) uses a static permittivity of 21.", "VASP then ran HSE06 on five of the defect's structures and on the perfect cell, with the atoms held. Those are the states that were stable in r²SCAN or might become so, and the hybrid hasn't tested any other charge. The valence-band top is the perfect cell's highest level, moved by r²SCAN's step from its k-point to the true top, and the gap of 1.3 eV is HSE06's by our DFT code.", "As the Fermi level rises through the gap, the defect's charge goes from +3 to 0. (+3/0) lies 0.07 eV above the valence-band top and 1.19 eV below the conduction-band bottom. It takes more than one electron at once (negative U), and there the charge +2 lies 0.16 eV higher and +1 lies 0.05 eV higher. No negative state was found to be stable in the gap.", "Counting from the valence-band top, the study from r²SCAN's energies, in the same gap, has (+4/+3) at 0.15 eV; (+3/0) at 0.38 eV.", "At a charge of 0, it has 1 Se at 1.94 Å and 3 Ru at 2.48 to 2.57 Å, where Se had 1 Se at 2.48 Å and 3 Ru at 2.49 Å, and lies 0.3 Å off the site. At a charge of +3, with one unpaired electron and 75% of the atoms' spin on two Ru, it has 2 Ru at 1.94 Å, where Se had 1 Se at 2.48 Å and 3 Ru at 2.49 Å (of which 1 Ru is now 3.22 Å away and 1 Se is now 2.86 Å away), and lies 0.7 Å off the site.", "At a charge of +1, HSE06 leaves a force of 0.9 eV/Å, net of any in the perfect cell, on an atom of a localised state that misses being stable by 0.05 eV, so that state might gain up to some tenths of an eV by relaxing.", "That near the valence-band top, and at so high a charge, (+3/0) may not lie in the gap at all, given the error of the correction for the cell's size.", "The remaining notes are on the crystal's structure and ground state.", "At its size, the gap in r²SCAN is typically 20 to 40% too narrow, by our tests, and can be under half the real one."], "on_the_method": {"known_error": "This sort of defect wasn't checked systematically, but donors' levels deeper than 0.1 eV were 0.3 eV from measured ones on average, and anion vacancies' 0.5 eV."}}, "run_times": {"this_property": ["Our DFT code, r²SCAN single point (12 atoms, 54 k-points): 4 s on 4 vCPUs (AMD EPYC).", "Our DFT code, HSE06 single point (12 atoms, 5×5×5 k-mesh): 40 s on 16 vCPUs (Intel Xeon).", "Our DFT code, r²SCAN single point with band energies (12 atoms, 5×5×5 k-mesh, bands at 4 k-points): 4 s on 4 vCPUs (AMD EPYC).", "Our DFT code, r²SCAN DFPT Γ-point phonons, permittivity and Born charges with their ground state (12 atoms, 108 k-points, further k-points of its own for the field's response): 57 s on 16 vCPUs (AMD EPYC).", "pydefect, finite-size charge corrections, 29 runs: 1 to 2 s each on 4 vCPUs (AMD EPYC), summing to 31 s.", "Its runs, timed or not, include those on the perfect crystal, and the semilocal search for the defect's structures."]}}